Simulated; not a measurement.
{"formula": "Ag6AlF12", "space_group": "R-3", "property": "electronic permittivity and Born charges", "method": {"name": "HSE06 perturbation theory, with the ions held, on the structure from r²SCAN", "program": "dft", "known_error": "In our tests of HSE06 on 15 magnetic insulators, beside four in which it gave no value or didn't finish, the electronic permittivity was typically 6% from the measured one, and no crystal's mean error was much over 10%, except in two compounds of Eu, whose values were 20 and 51% too high, but no tested crystal had a moment on a 4d or 5d metal."}, "notes": ["HSE06, or a U, can also open a gap in a crystal that is really a metal, and an insulator's response then doesn't apply to it.", "The remaining notes are on the crystal's structure and ground state.", "Without a U, r²SCAN can turn an insulating oxide or halide with moments into a metal.", "r²SCAN can give a metal moments that are too large, or that the real one lacks, and can choose the wrong order."], "caution": "Some of these results are doubtful; see the notes after them.", "structure": {"cell": {"a": 9.65, "c": 9.801}, "sites": [["Ag", "18f", 0.0482, 0.2598, 0.6595], ["Al", "3a", 0, 0, 0], ["F", "18f", 0.0328, 0.2224, 0.3948], ["F", "18f", 0.0678, 0.1792, 0.8971]], "relaxed_in": "r²SCAN", "starting_structure": "a calculated one from the Alexandria database"}, "values": {"electronic_permittivity": null, "refractive_index": null, "principal_refractive_indices": null, "birefringence": null, "reflectance_below_the_gap": null, "electronic_polarisability_Å3_per_formula_unit": null, "electronic_permittivity_tensor": null, "born_charges_e": null}, "ground_state": {"method": "r²SCAN", "program": "dft", "energy_above_hull_meV_per_atom": 10, "magnetic_order": "ferromagnetic", "kind_of_order_is_decided_in_this_method": false}, "notes_on_the_results": {"notes": ["No permittivity is given. In HSE06 this magnet came out with no gap, or almost none. Its states weren't searched in that functional, so that needn't be the lowest.", "The crystal has no gap in r²SCAN, and a separate run found one of 0.06 eV in HSE06.", "The remaining notes are on the crystal's structure and ground state.", "The magnetic order is undecided, since the lowest states are too close to rank with confidence."]}, "run_times": {"this_property": ["HSE06 single point (19 atoms, 54 k-points, spin-polarised): 1.7 min on 16 vCPUs (Intel Xeon)."]}}